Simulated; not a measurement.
{"formula": "BaAgInBi2", "space_group": "I-4m2", "property": "optical response and colour of a metal", "method": {"name": "r²SCAN+rVV10", "program": "dft", "known_error": "In our tests on 21 metals, its reflectance near 633 nm missed the measured one by 4 percentage points in the median, but by 19 to 28 in copper, TiN and AuAl₂, and in an earlier test by 38 in VN."}, "notes": ["The spectrum is that of independent particles, without local fields or spin–orbit coupling. The free electrons' damping isn't calculated, but taken as 0.1 eV. The transitions between bands are smeared by 0.1 eV, and their lifetimes, which would smooth peaks and dips, are left out.", "A reflectance is a flat surface's at normal incidence, and the colour is that of its mirror reflection in daylight. They and ε are means over polarisations. The film is free-standing and has that mean ε, and the sunlight is AM1.5G. The sphere is far smaller than the wavelength, and a value for a range is a mean over photon energy.", "r²SCAN+rVV10 puts the filled d bands of Ag too high, so any transitions from them begin too low, in a true metal by some tenths of an eV."], "caution": "Some of these results are doubtful; see the notes after them.", "structure": {"cell": {"a": 4.62, "c": 14.67}, "sites": [["Ba", "2a", 0, 0, 0], ["Ag", "2c", 0, 0.5, 0.25], ["In", "2d", 0, 0.5, 0.75], ["Bi", "4e", 0, 0, 0.3808]], "relaxed_in": "r²SCAN+rVV10", "starting_structure": "a calculated one from the Alexandria database"}, "values": {"unscreened_plasma_energy_of_free_electrons_eV": null, "polarisation_of_plasmon_and_onset": "none, as they are those of the mean ε", "lowest_plasmon_eV": null, "interband_onset_eV": null, "reflectance_percent": {"450 nm": 54, "550 nm": 53, "633 nm": 49, "650 nm": 48}, "permittivity_at_633_nm": {"ε1": 15, "ε2": 16}, "interband_ε2": {"0.5 eV": 11, "0.75 eV": 14, "1 eV": 18, "1.25 eV": 25, "1.5 eV": 18, "2 eV": 16, "3 eV": 18, "5 eV": 6.1}, "colour_CIELAB": {"L*": 77, "a*": -2, "b*": -2, "C*": 3}, "sunlight_absorbed_by_an_opaque_piece_percent": 50, "daylight_through_a_10_nm_film_percent": 20, "width_of_hyperbolic_range_eV": 0.0, "absorption_of_a_small_sphere_in_water_um2_per_um3": {"400 to 700 nm": 10, "700 to 1350 nm": 3.2}, "mean_interband_ε2_from_800_to_2500_nm": 18}, "ground_state": {"method": "r²SCAN+rVV10", "program": "dft", "energy_above_hull_meV_per_atom": 65, "magnetic_order": "none"}, "notes_on_the_results": {"notes": ["In this method it is a semimetal, whose few free carriers depend on how the Fermi level is smeared. Their plasma energy comes out about 1.5 eV (1.1 across c and 2.0 along c), which is too rough to count as a value, and the plasmon gets none either.", "Up to 8 eV, the mean ε₂ of the transitions between bands has local peaks of 25 at 1.2 eV and 24 at 2.5 eV. It is already over 1 at 0.3 eV, the lowest energy that is looked at, so no onset is given.", "At 633 nm, depending on the polarisation, it reflects 45% across c and 55% along c, a contrast of 10 points.", "The absorption of a small sphere of it in water has no strong, clear peak between 0.5 and 5 eV, but rises to 86 μm² per μm³ by 5 eV. The sphere's plasmon needs ε₁ near −3.5 and a small ε₂.", "From 2.72 eV to 3.56 eV, ε₁ is negative for one polarisation and positive for another, and that is the widest of several such stretches. But to count as hyperbolic it has to be larger in size than ε₂ in both, and no such range is 0.05 eV wide. Within that stretch it comes nearest at 3.00 eV, where ε is 1.3 + 18i across c and −6.3 + 19i along c.", "The remaining notes are on the crystal's structure and ground state.", "Spin–orbit coupling takes the ground state's density of states at the Fermi level from 0.09 to 0.15 per eV per atom."]}, "run_times": {"this_property": ["r²SCAN+rVV10 single point with independent-particle optics (5 atoms, 400 k-points, 200-point k-mesh for the optics, 85 bands, k·p interpolation between the k-points): 47 s on 4 vCPUs (AMD EPYC)."]}}